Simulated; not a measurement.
{"formula": "AgSbF6", "space_group": "Ia-3", "property": "elastic stiffness", "method": {"name": "r²SCAN, from the stresses under strains of about 1% with the atoms relaxed, at 0 K", "program": "dft", "known_error": "In our tests of r²SCAN on semiconductors and insulators without moments, the bulk modulus was typically 6% from the measured one (167 crystals), and the shear modulus 4%, mostly too high (57)."}, "notes": ["The constants are the independent ones, in Voigt's notation.", "The first three moduli are a polycrystal's, as Hill's means of Reuss's and Voigt's bounds, and they give the sound speeds and the Debye temperature. The hydrostatic bulk modulus is a single crystal's, in the limit of zero pressure. The minimum conductivity is Cahill's estimate of what vibrations alone would carry in the same solid fully disordered, at high temperature, and isn't the crystal's.", "An elastically stable crystal can still have unstable vibrations.", "The values leave out spin–orbit coupling.", "The remaining notes are on the crystal's structure and ground state.", "r²SCAN puts Cu's and Ag's filled d levels too high, so such a compound's gap is typically 1 to 2 eV too narrow, and can close.", "With spin–orbit coupling a gap in r²SCAN is usually too narrow, so it needn't be nearer the real one than the gap without."], "caution": "The crystal's structure or ground state is in some doubt; see the notes after the results.", "structure": {"cell": {"a": 9.72}, "sites": [["Ag", "8a", 0, 0, 0], ["Sb", "8b", 0.25, 0.25, 0.25], ["F", "48e", 0.1039, 0.1361, 0.3118]], "relaxed_in": "r²SCAN", "starting_structure": "a measured one from the Crystallography Open Database"}, "values": {"bulk_modulus_GPa": 35.7, "shear_modulus_GPa": 12.6, "young_modulus_GPa": 33.8, "poisson_ratio": 0.34, "elastically_stable": true, "elastic_constants_GPa": {"C11": 51.7, "C12": 27.7, "C44": 13.0}, "density_g_per_cm3": 4.97, "hydrostatic_bulk_modulus_GPa": 35.7, "bulk_modulus_bounds_GPa": [35.7, 35.7], "shear_modulus_bounds_GPa": [12.6, 12.6], "universal_anisotropy_index": 0.01, "bulk_over_shear_modulus": 2.84, "young_moduli_along_x_y_z_GPa": [32.4, 32.4, 32.4], "linear_compressibilities_along_x_y_z_per_TPa": [9.34, 9.34, 9.34], "longitudinal_sound_speed_km_per_s": 3.25, "transverse_sound_speed_km_per_s": 1.59, "mean_sound_speed_km_per_s": 1.79, "debye_temperature_K": 219, "minimum_lattice_thermal_conductivity_W_per_m_K": 0.61}, "measured": ["Measured: density 4.75 g/cm³ (KSbF6 type, cubic, pycnometry)."], "ground_state": {"method": "r²SCAN", "program": "dft", "energy_above_hull_meV_per_atom": 0, "magnetic_order": "none"}, "notes_on_the_results": {"notes": ["The remaining notes are on the crystal's structure and ground state.", "Learned potentials relaxed some other structures of this formula and put them higher, and DFT didn't calculate them, so one may still be lower.", "The ground state's band edges weren't searched for again with spin–orbit coupling, so its gap with that may be too wide."]}, "run_times": {"this_property": ["r²SCAN relaxation in a fixed cell for the elastic constants, 3 runs (32 atoms, 4×4×4 k-mesh): from 8 s (2 steps) to 29 s (4 steps) on 16 vCPUs (AMD EPYC), summing to 63 s."]}}